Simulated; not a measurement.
{"formula": "Ba3PdAs2", "space_group": "Pnma", "property": "refractive index and optical absorption", "method": {"name": "r²SCAN+rVV10 by independent particles, moved to HSE06's gap, without excitons, local fields, phonons or spin–orbit coupling", "program": "dft", "known_error": "In our tests on 54 crystals with direct gaps over 1.2 eV, it missed the refractive index measured below the gap by 3% on average, while Abbe numbers were about a quarter too high, and absorption near the edge was often only half the measured."}, "notes": ["The onsets share the error of HSE06's gap. In our tests on nine compounds of Pd, Pt or Ir without moments, none an oxide, fluoride or chloride, HSE06 missed the measured gap by 0.3 eV on average, either way.", "Coordinates of k are in the reciprocal axes of the conventional cell."], "caution": "The crystal's structure or ground state is in some doubt; see the notes after the results.", "structure": {"cell": {"a": 12.874, "b": 4.675, "c": 12.469}, "sites": [["Ba", "4c", 0.0547, 0.25, 0.1225], ["Ba", "4c", 0.218, 0.25, 0.8], ["Ba", "4c", 0.3814, 0.25, 0.0525], ["Pd", "4c", 0.1233, 0.25, 0.3646], ["As", "4c", 0.3003, 0.25, 0.4855], ["As", "4c", 0.4747, 0.25, 0.8112]], "relaxed_in": "r²SCAN+rVV10", "starting_structure": "a calculated one from the Alexandria database"}, "values": {"refractive_index_at_long_wavelengths": 3.29, "electronic_permittivity": 10.8, "refractive_index_at_589_nm": 3.91, "refractive_index_at_589_nm_by_polarisation": {"along a": 3.93, "along b": 3.84, "along c": 3.97}, "birefringence_at_long_wavelengths": 0.196, "birefringence_at_589_nm": 0.128, "abbe_number": null, "onset_of_direct_absorption_at_1_per_μm_eV": 0.91, "onset_above_band_gap_eV": 0.11, "onset_of_direct_absorption_at_10_per_μm_eV": 1.69, "direct_absorption_at_589_nm_per_μm": 19, "efficiency_of_an_ideal_solar_cell_0.5_μm_thick_by_direct_absorption_percent": 23.7}, "ground_state": {"method": "r²SCAN+rVV10", "program": "dft", "energy_above_hull_meV_per_atom": 2, "magnetic_order": "none"}, "notes_on_the_results": {"notes": ["Every transition is moved up by 0.36 eV, which makes the least direct gap 0.85 eV, as in HSE06. The band gap in HSE06 is 0.79 eV, and without phonons nothing is absorbed between the two.", "The transition across r²SCAN+rVV10's least direct gap, at a point near k = (0.11, 0, 0), is weak: its Kane energy 2|p|²/m is 0.08 eV, as a mean over polarisations (0.00 along a, 0.24 along b and 0.00 along c). That is summed over the 2 transitions within about 0.03 eV of the lowest. The first transition at that point whose mean Kane energy is 1 eV or more lies 0.86 eV higher.", "Some polarisation reaches 1 per μm at 0.85 eV, and at 1.15 eV all of them do, a spread of 0.29 eV. By axis, it is first reached at 1.15 eV along a, 0.85 eV along b and 1.10 eV along c.", "Up to 8 eV, the mean ε₂, smoothed by 0.1 eV, has a peak of 12 at 2.8 eV.", "Light of 589 nm lies above the direct gap, so the index there is the real part of a complex one, which we haven't tested and which can change fast with the wavelength. The mean index doesn't rise from 656 nm to 486, where it is 3.70 and 3.65, so it has no Abbe number.", "Sunlight (AM1.5G) offers 55.0 mA/cm² above the band gap of 0.79 eV, of which a film 500 nm thick on a mirror, with no reflection at its front, absorbs 50.7 by direct transitions. With only the radiative loss of a perfect absorber with that gap, a film's efficiency would be 23.7%.", "The remaining notes are on the crystal's structure and ground state.", "In r²SCAN+rVV10, a gap as narrow as this crystal's is often half the real one, or less."]}, "run_times": {"this_property": ["HSE06 single point with band energies (24 atoms, 12 k-points, bands at 7 k-points): 45 s on 32 vCPUs (AMD EPYC).", "r²SCAN+rVV10 single point with independent-particle optics (24 atoms, 40 k-points, 20-point k-mesh for the optics, 366 bands, k·p interpolation between the k-points): 51 s on 16 vCPUs (AMD EPYC).", "r²SCAN+rVV10 single point with independent-particle optics (24 atoms, 40 k-points, 1 k-point for the optics, 112 empty bands): 28 s on 16 vCPUs (AMD EPYC).", "Together these used 45 vCPU-minutes."]}}